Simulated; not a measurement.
{"material": "amorphous SiO₂/largely crystalline HfO₂ with an oxide layer of 75% Cs and 25% Ga", "family": "dipole layers between amorphous silica and largely crystalline hafnia", "design": {"dopant": "Ga", "codopant": "Cs", "share": 75}, "added_cations_1e14_per_cm2": {"Cs": 5.44, "Ga": 1.81}, "method": "Learned potentials made this structure. NEP89 quenched the two films, and PET-MAD relaxed them, and then, with every mass set to 25 u, melted the middle of the stack at 5000 K, held it at 3200 K for 4.5 ps, cooled it to 1400 K in 9 ps and then to 100 K, and relaxed it. r²SCAN at 500 eV (PAW, Γ point, dipole correction) then relaxed it for up to 12 steps, towards 0.12 eV/Å. Atoms tagged 0 stayed where the potentials put them, and those tagged 2 moved as one body. The undoped stacks' and crystalline oxides' values were calculated beforehand in the DFT code, with the same PAW files. A threshold shift is the vacuum step of a blank, which is the same stack with a layer of HfO₂, less this stack's.", "check_against_measurements": "This method missed its check: for six elements, differences between mean shifts were 0.32 V off, where 0.25 was allowed and predicting no change gives 0.44. That supports a large change's direction, and not its size. The other quantities are unchecked. No measured shift was compared for Cs. No measured shift was compared for Ga.", "limits": "There is no silicon channel, gate metal or fixed charge, and the layer was put at the interface by hand. The potentials have no explicit long-range electrostatics. PET-MAD's energies favour large dipoles more than r²SCAN's do, so it probably exaggerates differences between layers. The slab's free faces can set its gap. The melt's height is fixed by an assumed volume for each oxide, which the added thickness mostly repeats.", "note": "This is one small glass. Its step scatters from glass to glass by 0.6 to 1.2 V, depending on the layer, so only the mean of many is a prediction. A state's shares are as the DFT code divides it among the atoms, and another division would give other shares.", "zero_of_the_shifts": "The blank only adds HfO₂ to HfO₂, which should shift nothing, yet its vacuum step lies 0.26 ± 0.05 V from that of the stack with no layer, for an unknown cause. So the zero of these shifts is unsure by about that much, and those from the blank were mostly more negative than the measured ones.", "threshold_shift_of_all_cells_V": {"mean": -1.679, "standard_error": 0.126, "cells": 123, "mean_from_the_stack_with_no_layer": -1.419}, "r2SCAN": {"vacuum_step_hafnia_less_silica_eV": -0.188, "slab_gap_eV": 3.451, "highest_filled_state_shares": {"O": 0.92, "Si": 0.0, "Hf": 0.0, "Cs": 0.03, "Ga": 0.04}, "lowest_empty_state_shares": {"O": 0.66, "Si": 0.2, "Hf": 0.01, "Cs": 0.08, "Ga": 0.05}, "threshold_shift_V": -1.673, "largest_force_left_eV_per_angstrom": 0.071, "dopants": {"Cs": {"effective_coordination_number": 5.46, "oxygen_bond_angstrom": 3.093, "share_of_its_oxygens_on_Si": 0.57, "share_of_its_oxygens_on_Hf": 0.43}, "Ga": {"effective_coordination_number": 3.34, "oxygen_bond_angstrom": 1.817, "share_of_its_oxygens_on_Si": 0.17, "share_of_its_oxygens_on_Hf": 0.67}}, "Si_O_Si_bridges": 46, "oxygens_on_one_Si": 4, "O_O_bonds": 0}, "structure_from_the_learned_potentials": {"cell_angstrom": [10.5, 10.5, 30.0], "elements": "O O O O Si O Si O O O O O Si O O Si Si Si O Si Si O O O Si O Si O O Si O O O Si O O O O O Si Si O O Si O O O O O Si Si O O O O O O Si Si O Si O O O Si Si O O Si O O Si O Hf Hf O O O O O O O O O O O O Hf O O Hf Hf O O O Hf Hf O O Hf O Hf Hf O Hf Hf Hf Hf O O Hf O Hf O O O O O O O O O O Hf O O O O Hf Hf Hf Hf O O O O Hf O Hf O O Hf O O Cs Cs Ga Cs Cs Ga O O O Cs O O O Cs", "tags": "01001111001000010100011011110001001000001110110010001011111100011010110121211222221112211222122211121112112111222212111121112122211212222221211111111111111111", "positions_angstrom": [[7.958, 3.794, 7.658], [6.102, 8.484, 10.03], [5.118, 6.359, 5.358], [9.864, 5.05, 6.107], [2.952, 9.53, 9.648], [1.001, 2.801, 9.905], [3.918, 4.887, 10.553], [7.261, 9.745, 12.265], [9.252, 0.925, 7.809], [0.346, 1.408, 5.676], [4.602, 3.718, 11.492], [6.62, 9.999, 7.672], [1.799, 3.466, 8.62], [5.679, 4.941, 7.446], [5.818, 0.955, 5.498], [10.26, 8.007, 12.151], [1.825, 1.175, 6.354], [7.385, 8.34, 13.072], [1.164, 7.209, 6.564], [4.845, 2.131, 6.049], [5.746, 4.946, 5.814], [6.466, 3.469, 9.715], [6.474, 1.781, 11.816], [1.703, 10.051, 6.359], [1.095, 1.264, 10.498], [5.146, 5.957, 10.237], [6.363, 6.975, 10.593], [7.12, 4.327, 12.201], [5.318, 7.782, 7.687], [0.31, 5.913, 7.138], [3.46, 8.271, 6.012], [2.828, 5.795, 11.352], [8.858, 8.914, 8.838], [5.643, 9.071, 8.62], [2.905, 8.469, 10.881], [2.117, 8.838, 8.438], [7.311, 4.863, 5.349], [4.976, 3.59, 5.297], [1.847, 2.175, 7.642], [2.095, 8.552, 6.839], [9.08, 7.392, 9.345], [10.491, 9.582, 12.193], [8.049, 0.597, 10.177], [9.296, 1.217, 6.179], [8.943, 7.724, 13.072], [3.187, 4.086, 9.309], [4.357, 10.012, 8.938], [9.771, 6.56, 8.164], [7.747, 6.578, 9.812], [6.4, 3.652, 8.13], [5.002, 7.804, 6.087], [8.697, 2.614, 5.603], [10.032, 7.448, 10.648], [8.28, 0.032, 5.63], [0.047, 0.257, 9.829], [8.952, 1.14, 12.732], [3.632, 7.564, 13.298], [9.12, 0.008, 9.12], [7.694, 0.708, 11.758], [1.104, 7.248, 12.614], [6.719, 10.214, 6.034], [3.318, 1.574, 5.776], [5.481, 2.404, 7.559], [0.912, 1.447, 12.117], [10.435, 0.463, 13.039], [8.514, 4.124, 6.161], [2.489, 0.492, 10.228], [6.064, 8.851, 5.41], [6.244, 3.372, 11.337], [6.569, 7.219, 12.189], [1.253, 4.799, 7.871], [2.698, 7.306, 12.078], [6.267, 2.433, 22.879], [8.666, 9.442, 20.512], [7.732, 2.431, 24.272], [9.151, 9.247, 16.164], [9.991, 9.526, 19.001], [1.014, 5.934, 22.882], [1.014, 9.438, 22.879], [1.017, 2.437, 22.889], [8.99, 9.447, 22.681], [3.778, 7.687, 24.638], [7.422, 9.35, 18.777], [9.882, 2.481, 19.036], [7.512, 0.903, 20.293], [6.584, 4.179, 24.701], [3.741, 9.448, 22.682], [0.602, 0.762, 19.265], [10.056, 0.68, 21.055], [3.776, 4.185, 24.649], [5.154, 7.682, 23.172], [7.736, 5.93, 24.271], [8.014, 6.306, 18.683], [1.339, 7.686, 24.691], [8.992, 2.434, 22.69], [5.148, 0.684, 23.171], [6.43, 7.48, 19.044], [4.813, 9.313, 18.957], [6.323, 7.664, 17.032], [10.398, 0.686, 23.174], [4.629, 0.623, 20.959], [7.261, 9.269, 16.475], [3.674, 9.228, 20.572], [6.589, 7.681, 24.697], [3.965, 5.892, 20.506], [5.972, 0.464, 18.964], [7.736, 9.435, 24.268], [3.834, 2.581, 20.469], [0.176, 5.967, 19.078], [1.158, 3.76, 17.285], [2.486, 5.934, 24.268], [6.264, 9.433, 22.882], [2.485, 2.435, 24.276], [9.024, 4.185, 24.645], [10.203, 7.807, 20.944], [1.332, 0.684, 24.7], [1.962, 2.117, 19.809], [2.697, 4.442, 19.948], [1.13, 8.404, 17.176], [7.767, 4.243, 20.404], [9.023, 0.683, 24.646], [3.164, 2.213, 15.327], [5.056, 6.032, 18.923], [8.913, 5.969, 20.425], [6.581, 0.684, 24.697], [4.944, 4.15, 21.117], [3.774, 0.686, 24.645], [1.336, 4.188, 24.703], [10.401, 7.686, 23.169], [8.69, 2.568, 20.655], [0.886, 7.97, 19.166], [10.4, 4.183, 23.177], [7.673, 7.674, 20.776], [8.991, 5.936, 22.685], [9.028, 7.688, 24.638], [3.744, 5.931, 22.685], [2.485, 9.438, 24.266], [3.741, 2.438, 22.69], [5.148, 4.18, 23.176], [10.257, 4.162, 21.04], [6.265, 5.929, 22.886], [0.892, 4.02, 19.236], [4.989, 7.686, 21.066], [4.932, 2.193, 18.899], [9.87, 6.208, 16.109], [3.882, 0.754, 13.108], [1.878, 2.34, 16.442], [9.891, 4.431, 11.938], [6.591, 4.005, 17.547], [0.321, 9.866, 16.268], [1.946, 9.808, 19.758], [6.842, 8.594, 14.54], [2.604, 7.408, 20.077], [5.124, 5.332, 14.21], [6.339, 0.458, 16.993], [0.975, 0.835, 17.205], [0.446, 0.242, 14.528], [3.739, 8.797, 16.028]]}, "structure_after_r2SCAN": {"cell_angstrom": [10.5, 10.5, 30.0], "elements": "O O O O Si O Si O O O O O Si O O Si Si Si O Si Si O O O Si O Si O O Si O O O Si O O O O O Si Si O O Si O O O O O Si Si O O O O O O Si Si O Si O O O Si Si O O Si O O Si O Hf Hf O O O O O O O O O O O O Hf O O Hf Hf O O O Hf Hf O O Hf O Hf Hf O Hf Hf Hf Hf O O Hf O Hf O O O O O O O O O O Hf O O O O Hf Hf Hf Hf O O O O Hf O Hf O O Hf O O Cs Cs Ga Cs Cs Ga O O O Cs O O O Cs", "tags": "01001111001000010100011011110001001000001110110010001011111100011010110121211222221112211222122211121112112111222212111121112122211212222221211111111111111111", "positions_angstrom": [[7.958, 3.794, 7.658], [6.085, 8.487, 10.027], [5.118, 6.359, 5.358], [9.864, 5.05, 6.107], [2.948, 9.543, 9.643], [0.989, 2.804, 9.89], [3.901, 4.89, 10.542], [7.286, 9.712, 12.151], [9.252, 0.925, 7.809], [0.346, 1.408, 5.676], [4.601, 3.737, 11.481], [6.62, 9.999, 7.672], [1.799, 3.466, 8.62], [5.679, 4.941, 7.446], [5.818, 0.955, 5.498], [10.207, 7.988, 12.127], [1.825, 1.175, 6.354], [7.345, 8.323, 12.997], [1.164, 7.209, 6.564], [4.845, 2.131, 6.049], [5.746, 4.946, 5.814], [6.456, 3.474, 9.711], [6.446, 1.755, 11.769], [1.703, 10.051, 6.359], [1.103, 1.261, 10.46], [5.11, 5.957, 10.184], [6.335, 6.956, 10.538], [7.139, 4.282, 12.201], [5.318, 7.782, 7.687], [0.31, 5.913, 7.138], [3.46, 8.271, 6.012], [2.788, 5.799, 11.307], [8.858, 8.914, 8.838], [5.643, 9.071, 8.62], [2.864, 8.484, 10.862], [2.117, 8.838, 8.438], [7.311, 4.863, 5.349], [4.976, 3.59, 5.297], [1.847, 2.175, 7.642], [2.095, 8.552, 6.839], [9.046, 7.378, 9.329], [10.368, 9.571, 12.056], [8.101, 0.643, 10.156], [9.296, 1.217, 6.179], [8.904, 7.708, 13.067], [3.188, 4.074, 9.296], [4.357, 10.012, 8.938], [9.771, 6.56, 8.164], [7.688, 6.568, 9.704], [6.4, 3.652, 8.13], [5.002, 7.804, 6.087], [8.697, 2.614, 5.603], [9.966, 7.37, 10.65], [8.28, 0.032, 5.63], [0.108, 0.23, 9.746], [8.914, 1.145, 12.724], [3.627, 7.563, 13.23], [9.146, 0.002, 9.114], [7.684, 0.704, 11.724], [1.077, 7.282, 12.59], [6.719, 10.214, 6.034], [3.318, 1.574, 5.776], [5.481, 2.404, 7.559], [0.871, 1.416, 12.062], [10.39, 0.423, 12.955], [8.514, 4.124, 6.161], [2.516, 0.524, 10.197], [6.064, 8.851, 5.41], [6.232, 3.36, 11.335], [6.572, 7.173, 12.121], [1.253, 4.799, 7.871], [2.665, 7.307, 12.038], [6.144, 2.286, 22.61], [8.554, 9.294, 20.259], [7.608, 2.284, 24.003], [9.032, 9.213, 15.921], [9.867, 9.382, 18.735], [0.89, 5.786, 22.614], [0.891, 9.291, 22.61], [0.893, 2.289, 22.62], [8.866, 9.299, 22.413], [3.655, 7.54, 24.369], [7.288, 9.216, 18.551], [9.768, 2.322, 18.763], [7.399, 0.768, 20.054], [6.461, 4.032, 24.432], [3.618, 9.3, 22.414], [0.496, 0.613, 19.034], [9.936, 0.533, 20.796], [3.653, 4.038, 24.38], [5.031, 7.534, 22.904], [7.613, 5.783, 24.002], [7.89, 6.129, 18.428], [1.216, 7.539, 24.422], [8.869, 2.287, 22.421], [5.025, 0.536, 22.902], [6.308, 7.314, 18.794], [4.684, 9.176, 18.697], [6.233, 7.54, 16.793], [10.275, 0.539, 22.905], [4.522, 0.475, 20.684], [7.159, 9.201, 16.342], [3.554, 9.066, 20.312], [6.466, 7.534, 24.428], [3.855, 5.734, 20.232], [5.824, 0.347, 18.778], [7.613, 9.288, 23.999], [3.697, 2.452, 20.218], [0.06, 5.818, 18.829], [1.032, 3.626, 17.011], [2.363, 5.786, 23.999], [6.14, 9.286, 22.614], [2.362, 2.288, 24.008], [8.9, 4.038, 24.376], [10.088, 7.666, 20.683], [1.209, 0.536, 24.432], [1.83, 1.989, 19.561], [2.59, 4.299, 19.648], [0.997, 8.221, 16.942], [7.653, 4.089, 20.153], [8.9, 0.536, 24.378], [3.048, 2.134, 15.072], [4.936, 5.871, 18.637], [8.802, 5.809, 20.167], [6.458, 0.536, 24.428], [4.823, 4.006, 20.847], [3.651, 0.539, 24.376], [1.212, 4.04, 24.434], [10.278, 7.539, 22.901], [8.585, 2.422, 20.394], [0.774, 7.815, 18.937], [10.277, 4.036, 22.908], [7.568, 7.515, 20.513], [8.868, 5.789, 22.417], [8.905, 7.54, 24.37], [3.62, 5.784, 22.416], [2.362, 9.291, 23.998], [3.618, 2.291, 22.422], [5.025, 4.033, 22.908], [10.143, 4.012, 20.767], [6.142, 5.782, 22.617], [0.775, 3.868, 18.967], [4.887, 7.529, 20.783], [4.786, 2.067, 18.649], [9.62, 6.089, 15.947], [3.951, 0.557, 13.062], [1.783, 2.199, 16.215], [9.926, 4.361, 12.056], [6.525, 3.779, 17.289], [0.23, 9.712, 16.097], [1.819, 9.648, 19.528], [6.691, 8.609, 14.401], [2.501, 7.255, 19.81], [5.059, 5.382, 14.242], [6.21, 0.38, 16.804], [0.951, 0.678, 16.999], [0.446, 0.138, 14.407], [3.624, 8.746, 15.93]]}, "run_times": ["melt and quench of 2 cells with the learned potential PET-MAD, 64 runs (158 atoms): 3,193 to 6,081 s each on 4 vCPUs (AMD EPYC).", "r²SCAN relaxation, 125 runs (158 atoms): 126 to 1,366 s each on 16 vCPUs (AMD EPYC, Intel Xeon).", "HSE06 single point, 4 runs (158 atoms): 643 to 978 s each on 16 vCPUs (AMD EPYC, Intel Xeon)."]}